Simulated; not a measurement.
{"formula": "CoAsO4", "space_group": "Imma", "property": "effective masses", "method": {"name": "r²SCAN+U without spin–orbit coupling or phonons, as the bare bands' conductivity masses, averaged over each edge's carriers at 300 K", "program": "The DFT code and BoltzTraP2 26.3.1"}, "notes": ["A carrier's mass is the harmonic mean over directions.", "The distance to the next band is the least at one k-point, among the states within 0.1 eV of the edge.", "Coordinates of k are in the reciprocal axes of the conventional cell.", "The remaining notes are on the crystal's structure and ground state.", "In a compound of low-spin Fe, Co or Ni without moments, the gap in r²SCAN+U can be too wide as well as too narrow."], "caution": "Some of these results are doubtful; see the notes after them.", "structure": {"cell": {"a": 5.643, "b": 5.616, "c": 7.886}, "sites": [["Co", "4c", 0.25, 0.25, 0.25], ["As", "4a", 0, 0, 0], ["O", "8h", 0, 0.0236, 0.2282], ["O", "8i", 0.2238, 0.25, 0.0076]], "relaxed_in": "r²SCAN+U (U = 2.3 eV on Co)", "starting_structure": "a calculated one from the Alexandria database"}, "values": {"electron_mass_mₑ": 1.3, "electron_masses_by_direction_mₑ": {"along c": 1.2, "along a": 1.4, "along b": 1.5}, "electron_density_of_states_mass_mₑ": 1.3, "effective_density_of_conduction_states_at_300_K_per_cm3": 3.6e+19, "conduction_bottom_at": "zone-boundary point k = (0, 0, 1)", "distance_to_the_next_conduction_band_eV": 0.27, "hole_mass_mₑ": 4.5, "hole_masses_by_direction_mₑ": {"along a": 2.2, "along b": 8.9, "along c": 12}, "hole_density_of_states_mass_mₑ": 17, "effective_density_of_valence_states_at_300_K_per_cm3": 1.8e+21, "valence_top_at": "near k = (0.47, 0.25, 0.5)", "distance_to_the_next_valence_band_eV": 0.0}, "ground_state": {"method": "r²SCAN+U", "program": "dft", "energy_above_hull_meV_per_atom": 86, "magnetic_order": "none"}, "notes_on_the_results": {"notes": ["The remaining notes are on the crystal's structure and ground state.", "Another structure of this formula, one built by analogy with a form of RhAsO₄, in space group I4_1md, lies 57 meV per atom below the crystal."], "on_the_method": {"known_error": "We have no test on bands as narrow as its holes', whose masses depend strongly on the functional and the U, and whose real carriers often hop as small polarons."}}, "run_times": {"this_property": ["r²SCAN+U single point with band energies, 2 runs (12 atoms, 300 k-points): 12 s (bands at 1 k-point) and 18 s (bands at 77 k-points) on 4 vCPUs (Intel Xeon).", "r²SCAN+U single point with band energies, 5 runs (12 atoms, 300 k-points): from 10 s (bands at 155 k-points) to 22 s (bands at 320 k-points) on 16 vCPUs (Intel Xeon), summing to 78 s.", "BoltzTraP2, band interpolation and Boltzmann transport (12 atoms, 5 bands, 737 irreducible k-points): 36 s on 4 vCPUs (Intel Xeon).", "Together these used 25 vCPU-minutes."]}}